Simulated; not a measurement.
{"formula": "Cu6Zn", "space_group": "R-3", "property": "orbital make-up of the electronic states", "method": {"name": "r²SCAN, with Löwdin's projections of the states", "program": "our DFT code", "known_error": "In our tests on 61 crystals, our DFT code and VASP agreed within 0.05 eV on a centre and 1 point on a share nine times in ten, but another choice of orbitals often changes a share by 10 to 60% of itself, and typically moves a centre by 0.1 eV, or by 0.3 for an early metal's d and 0.7 for a metal's p."}, "notes": ["Our DFT code projects the states on free atoms' orbitals, made orthogonal by Löwdin's method, and our own script averages over energy, so counts and shares are approximate.", "A shell's centre is the mean energy of the middle 80% of its filled states, over all its element's atoms, and its marks are the means around their 10% and 90% points. Its count includes its share of the bonds, so a formally empty shell has one too.", "In our tests against measurement (in arXiv:1505.05245 and arXiv:2007.11150), r²SCAN put the d states of Zn and Cd 1.6 to 3.2 eV too high.", "Energies are from the Fermi level, and states are counted down to −12 eV, or −17 for Zn 3d. A shell may have gaps between its marks, so its centre is a mean and needn't be a level. Weight in a distant band can pull a mark far out, and the centre too.", "Densities of states are of both spins, and are converged to about 5%, except beside narrow peaks and in dips. Those at the Fermi level are averaged over about 0.1 eV, so beside a steep edge they take in its tail."], "caution": "Some of these results are doubtful; see the notes after them.", "values": {"filled_shells": {"Cu 3d": {"electrons_per_atom": 9.8, "centre_eV": -3.05, "lower_mark_eV": -4.5, "upper_mark_eV": -1.9}, "Zn 3d": {"electrons_per_atom": 10.0, "centre_eV": -7.79, "lower_mark_eV": -8.2, "upper_mark_eV": -7.0}}, "states_at_the_fermi_level_per_eV_per_atom": 0.29, "mean_states_per_eV_per_atom_in_ranges_from_the_fermi_level": {"−1.5 to 0 eV": 0.35, "−0.3 to 0 eV": 0.3, "0 to 0.3 eV": 0.28, "0 to 1.5 eV": 0.25}, "shares_at_the_fermi_level_percent": {"Cu 3d": 30, "the rest": 70}, "states_at_the_fermi_level_per_eV_per_atom_of_its_element": {"Cu 3d": 0.1, "Zn 3d": 0.008}}, "structure": {"cell": {"a": 10.702, "c": 2.487}, "sites": [["Cu", "18f", 0.0492, 0.2405, 0.6535], ["Zn", "3a", 0, 0, 0]], "relaxed_in": "r²SCAN", "starting_structure": "a calculated one from the Alexandria database"}, "ground_state": {"method": "r²SCAN", "program": "our DFT code", "energy_above_hull_meV_per_atom": 42, "magnetic_order": "none"}, "notes_on_the_results": {"notes": ["Within 1.5 eV of the Fermi level the density of states, per eV and atom and averaged over about 0.1 eV, is highest (0.47) at the lower end of that range. Within 1.5 eV of the Fermi level it is lowest (0.22) at the upper end of that range.", "The rest of the states lies in shells that aren't named, such as most elements' outer s, or in no orbital, as between the atoms. At the Fermi level it is so large that the named shells are a poor description. Most metals' empty p shells aren't projected on, so their neighbours' counts and shares take in part of that weight.", "The remaining notes are on the crystal's structure and ground state.", "Another structure of this formula, one built by analogy with a form of LiCu₆, in space group R-3 too but with its atoms arranged differently, lies 40 meV per atom below the crystal."]}, "run_times": {"this_property": ["Our DFT code, r²SCAN single point with density of states (7 atoms, 15×15×15 k-mesh, 27×27×27 k-mesh for the density of states): 91 s on 16 vCPUs (Intel Xeon)."]}}